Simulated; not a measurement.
{"formula": "Sr2DyMoO6", "space_group": "P2_1/c", "property": "electronic permittivity and Born charges", "method": {"name": "HSE06 perturbation theory, with the ions held, on the structure from r²SCAN+U (U = 2.7 eV on Mo), in its magnetic order", "program": "our DFT code", "known_error": "In our tests of HSE06 on 15 magnetic insulators, beside four in which it gave no value or didn't finish, the electronic permittivity was typically 6% from the measured one, and no crystal's mean error was much over 10%, except in two compounds of Eu, whose values were 20 and 51% too high, but no tested crystal had 4f in the core or had a moment on a 4d or 5d metal."}, "notes": ["The indices and the reflectance, at normal incidence, hold well below the gap and above the vibrations, and the polarisability is by Clausius and Mossotti's relation. A single permittivity is a mean over directions, and the single index and the reflectance follow from the mean electronic permittivity. The principal indices are listed lowest first, and the birefringence is their spread.", "Tensors have x along a and y in the plane of a and b, and a Born tensor is that of the atom at its site's listed position, with a row for each direction of the field. An element's sites are numbered in the structure's order.", "The structure's stability wasn't tested in HSE06.", "The remaining notes are on the crystal's structure and ground state.", "Dy is calculated as trivalent, with its 4f electrons held in the core, so their moment and levels are left out. Its PAW file is pslibrary's, regenerated with an added f projector that was set by agreement with VASP.", "The gap in r²SCAN+U may be too narrow, but a U on Mo or W can also open a gap in a crystal that is really a metal.", "r²SCAN+U can choose the wrong magnetic order, or give one to a crystal that really has none.", "A U can give moments to a compound with one d electron that really has none, as it does the metal SrVO₃, and VO₂, whose ions really pair."], "caution": "Some of these results are doubtful; see the notes after them.", "structure": {"cell": {"a": 5.77, "b": 5.832, "c": 10.037, "beta": 124.49}, "sites": [["Sr", "4e", 0.2569, 0.0379, 0.7521], ["Dy", "2a", 0, 0, 0], ["Mo", "2d", 0.5, 0, 0.5], ["O", "4e", 0.189, 0.0207, 0.2638], ["O", "4e", 0.2641, 0.6876, 0.0349], ["O", "4e", 0.3485, 0.2192, 0.0415]], "relaxed_in": "r²SCAN+U (U = 2.7 eV on Mo)", "starting_structure": "a calculated one from the Materials Project"}, "values": {"electronic_permittivity": 4.48, "refractive_index": 2.12, "principal_refractive_indices": [2.104, 2.108, 2.136], "birefringence": 0.032, "reflectance_below_the_gap": 0.128, "electronic_polarisability_Å3_per_formula_unit": 17.8, "electronic_permittivity_tensor": [[4.46, 0, -0.04], [0, 4.43, 0], [-0.04, 0, 4.55]], "born_charges_e": [{"site": "Sr", "mean": 2.5, "tensor": [[2.57, -0.22, -0.07], [-0.09, 2.47, 0.04], [0.03, 0.09, 2.44]]}, {"site": "Dy", "mean": 4.77, "tensor": [[4.82, -0.32, 0.52], [0.43, 4.67, 0.12], [-0.45, 0.24, 4.81]]}, {"site": "Mo", "mean": 6.52, "tensor": [[6.9, 0.35, -0.38], [0.62, 6.52, -0.22], [0.05, -0.07, 6.13]]}, {"site": "O1", "mean": -2.68, "tensor": [[-1.94, -0.08, -0.34], [-0.15, -1.66, 0.17], [-0.27, 0.04, -4.43]]}, {"site": "O2", "mean": -2.78, "tensor": [[-3.57, 1.46, 0.24], [1.49, -2.98, -0.15], [0.24, -0.12, -1.79]]}, {"site": "O3", "mean": -2.68, "tensor": [[-2.92, -1.21, 0.1], [-1.35, -3.43, 0.24], [0.2, 0.26, -1.69]]}]}, "ground_state": {"method": "r²SCAN+U", "program": "our DFT code", "energy_above_hull_meV_per_atom": 0, "magnetic_order_without_4f_moments": "ferromagnetic"}, "notes_on_the_results": {"notes": ["Where the gap without exact exchange is narrow or closed, as it is here, HSE06's electronic permittivity can be far off."]}, "run_times": {"this_property": ["Our DFT code, HSE06 single point (20 atoms, 36 k-points, spin-polarised): 6.8 min on 16 vCPUs (AMD EPYC).", "Our DFT code, HSE06 DFPT permittivity and Born charges with their ground state (20 atoms, 36 k-points, 144-point k-mesh for the field's response in a reduced basis, 2×2×2 k-mesh for the exact exchange in that response, spin-polarised): 1.7 h on 32 vCPUs (AMD EPYC).", "Together these used 55 vCPU-hours."]}}